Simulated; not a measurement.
{"formula": "Mg2Ge", "space_group": "Fm-3m", "property": "point defect", "of": {"defect": "Li on Mg's site"}, "method": {"name": "r²SCAN supercell at one k-point, searched from several starting structures in PBEsol, corrected for its size, and set against HSE06's band edges", "program": "VASP 6.6.1, with our DFT code for the band edges and the permittivity, and pydefect 0.10.1 for the correction", "known_error": "Twenty-four acceptors' levels were 0.26 eV from measured ones on average, and mostly too deep; formation energies were 0.5 eV off for Schottky and Frenkel pairs, nearly all in halides, and a like calculation of neutral oxygen vacancies was 0.8 eV off."}, "notes": ["Charges from +1 to −1 were calculated, in a supercell of 48 atoms whose images lie 11.0 Å apart. There, at one mean-value k-point, away from Γ, VASP relaxed six defect structures with PBEsol, and then, with r²SCAN, the best at each charge that the defect held. A relaxation stops, often at its first step in the second functional, once it is predicted to gain under 4 meV more in the first or 8 meV in the second, and that gain is counted. One that runs out of steps may have up to 50 meV left. The size correction (after Kumagai and Oba) uses a static permittivity of 19.6.", "Aligned by the mean electrostatic potential, HSE06's valence-band top lies 0.14 eV below r²SCAN's, and its conduction-band bottom 0.05 eV below r²SCAN's, whose gap is 0.42 eV with the supercell's settings. Unless it is said below, a deep level stays put while those edges move, so its depth changes by that edge's shift.", "Only the nearest neighbours are listed, so longer bonds may be left out."], "caution": "The crystal's structure or ground state is in some doubt; see the notes after the results.", "values": {"host_band_gap_eV": 0.51, "stable_charges": [0, -1], "transition_levels": [{"charges": "0/-1", "above_valence_band_eV": 0.02, "below_conduction_band_eV": 0.49, "kind": "shallow acceptor"}], "formation_energy_with_fermi_level_at_valence_band_top_eV": {"0": 0.29, "-1": 0.31}, "formation_energy_with_fermi_level_in_mid_gap_eV": 0.06, "growth_for_these_energies": {"favours_the_defect": "most", "chemical_potentials_from_elements_at_0_K_eV": {"Li": -0.53, "Mg": -0.49}, "in_equilibrium_with": ["solid Li₉Ge₄ (structure by analogy)", "solid LiGe from the Materials Project"]}}, "structure": {"cell": {"a": 6.367}, "sites": [["Mg", "8c", 0.25, 0.25, 0.25], ["Ge", "4a", 0, 0, 0]], "relaxed_in": "r²SCAN", "starting_structure": "a measured one from the Crystallography Open Database"}, "ground_state": {"method": "r²SCAN", "program": "our DFT code", "energy_above_hull_meV_per_atom": 0, "magnetic_order": "none"}, "notes_on_the_results": {"notes": ["The level (0/−1) is shallow: no deeper state of its hole was found by a search that began in PBEsol, and a hydrogen-like model with a calculated band mass of 0.61 free-electron masses binds it by roughly 0.022 eV.", "At a charge of −1, it has 4 Ge at 2.77 Å and 6 Mg at 3.12 Å, where Mg had 4 Ge at 2.76 Å and 6 Mg at 3.18 Å.", "With the Fermi level less than 0.20 eV below the conduction-band bottom its energy is below zero, so it would form until it had pushed the Fermi level back.", "The remaining notes are on the crystal's structure and ground state.", "In r²SCAN, a gap as narrow as this crystal's is often half the real one, or less."]}, "run_times": {"this_property": ["Our DFT code, r²SCAN single point (3 atoms, 5×5×5 k-mesh): 3 s on 4 vCPUs (Intel Xeon).", "Our DFT code, HSE06 single point with band energies (3 atoms, 6×6×6 k-mesh, bands at 1 k-point): 9 s on 16 vCPUs (Intel Xeon).", "Our DFT code, r²SCAN single point with band energies (3 atoms, 7×7×7 k-mesh, bands at 4 k-points): 4 s on 4 vCPUs (Intel Xeon).", "Our DFT code, r²SCAN DFPT Γ-point phonons, permittivity and Born charges with their ground state (3 atoms, 6×6×6 k-mesh, 9×9×9 k-mesh for the density and further k-points of its own for the field's response): 27 s on 4 vCPUs (Intel Xeon).", "pydefect, finite-size charge corrections, 5 runs: 1 to 2 s each on 4 vCPUs (AMD EPYC), summing to 9 s.", "Its runs, timed or not, include those on the perfect crystal, and any on an element, but not those behind its hull of competing phases."]}}